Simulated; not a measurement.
{"formula": "Y2PdPt3Ga2", "space_group": "P3m1", "property": "relaxed structure and formation energy", "method": {"name": "r²SCAN", "program": "our DFT code", "known_error": "On alloys and other crystals with few anions or none in our tests, it missed measured formation enthalpies by 0.05 eV per atom and volumes by 1.5% on average. Its competing phases and elements may have used any of our builds. Put on one zero, their energies agreed within 0.13 meV per atom in nine of ten, but about one magnetic run in fifty ended in another state."}, "notes": ["A learned potential took the relaxation's first steps, and DFT finished it. No distortion of lower symmetry was looked for, except any that an order of spins or orbitals brings, so the crystal may be unstable against one.", "The values with spin–orbit coupling rest on a further run, with no atom moved. All the others leave it out. In our tests on six compounds, our DFT code and VASP differed by 0.01 eV per atom on average in the coupling's effect on the formation energy.", "The hull is built from a list of measured and predicted phases of these elements, in the same method. Most of those were relaxed by a learned potential and then loosely by DFT, which in a few left the potential's cell as it was.", "In our tests the cohesive energies of 22 transition metals missed by 0.4 eV per atom on average, and a compound carries its elements' errors in proportion.", "The states at the Fermi level are averaged over about 0.1 eV.", "A label such as Y1 counts that element's sites, in the structure's order.", "The formation energy is relative to hcp Y (ferromagnetic in r²SCAN, unlike the real metal; the moments lower that metal by about 40 meV per Y atom), fcc Pd (ferromagnetic in r²SCAN, unlike the real metal; the moments lower that metal by about 10 meV per Pd atom), fcc Pt and α-Ga.", "Our list of phases has no other structure of this formula, so none was compared."], "values": {"formation_energy_eV_per_atom": -1.093, "energy_above_hull_meV_per_atom": 14, "cohesive_energy_eV_per_atom": 5.48, "band_gap_eV": 0.0, "states_at_fermi_level_per_eV_per_atom": 0.48, "unenhanced_sommerfeld_coefficient_mJ_per_K2_per_mol_of_atoms": 1.14, "density_g_per_cm3": 11.23, "volume_Å3_per_atom": 18.65, "magnetic_order": "none", "formation_energy_with_spin_orbit_eV_per_atom": -1.069, "band_gap_with_spin_orbit_eV": 0.0, "states_at_fermi_level_with_spin_orbit_per_eV_per_atom": 0.5, "dimensions_of_bonding": 3, "is_polar": true, "nearest_neighbours_Å": {"Pt–Ga": 2.59, "Pd–Ga": 2.64, "Y–Pt": 2.91}, "neighbours": {"Y1": "7 Pt (3 at 2.93, 3 at 2.96 and 1 at 3.05 Å), 1 Pd at 3.04 Å and 6 Ga (3 at 3.35 and 3 at 3.39 Å)", "Y2": "5 Pt (3 at 2.91 and 2 at 3.01 Å), 3 Pd at 2.95 Å and 6 Ga (3 at 3.37 and 3 at 3.45 Å)", "Pd": "3 Ga at 2.64 Å, 4 Pt (3 at 2.91 and 1 at 3.03 Å) and 4 Y (3 at 2.95 and 1 at 3.04 Å)", "Pt1": "3 Ga at 2.63 Å, 4 Y (3 at 2.91 and 1 at 3.05 Å), 3 Pt at 2.94 Å and 1 Pd at 3.03 Å", "Pt2": "3 Ga at 2.62 Å, 4 Y (3 at 2.93 and 1 at 3.01 Å) and 4 Pt (3 at 2.94 and 1 at 3.09 Å)", "Pt3": "3 Ga at 2.59 Å, 3 Pd at 2.91 Å, 4 Y (3 at 2.96 and 1 at 3.01 Å) and 1 Pt at 3.09 Å", "Ga1": "6 Pt (3 at 2.62 and 3 at 2.63 Å) and 6 Y (3 at 3.37 and 3 at 3.39 Å)", "Ga2": "3 Pt at 2.59 Å, 3 Pd at 2.64 Å and 6 Y (3 at 3.35 and 3 at 3.45 Å) [distorted icosahedron]"}, "lowest_mixture_of_other_formulas": [{"formula": "Y4Pt7Ga6", "space_group": "Im-3m", "share_of_atoms": 0.469, "formation_energy_eV_per_atom": -1.127, "structure_is_from": "our own calculations"}, {"formula": "Y6Pt13Ga4", "space_group": "Im-3m", "share_of_atoms": 0.276, "formation_energy_eV_per_atom": -1.173}, {"formula": "Y4Pd12Ga", "space_group": "Im-3m", "share_of_atoms": 0.177, "formation_energy_eV_per_atom": -0.91, "structure_is_from": "Alexandria"}, {"formula": "YPtGa", "space_group": "Pnma", "share_of_atoms": 0.078, "formation_energy_eV_per_atom": -1.203, "structure_is_from": "the Materials Project"}], "energy_above_that_mixture_meV_per_atom": 14}, "structure": {"cell": {"a": 4.348, "c": 9.114}, "sites": [["Y", "1a", 0, 0, 0], ["Y", "1b", "1/3", "2/3", 0.4969], ["Pd", "1a", 0, 0, 0.6667], ["Pt", "1a", 0, 0, 0.3345], ["Pt", "1b", "1/3", "2/3", 0.1667], ["Pt", "1b", "1/3", "2/3", 0.8274], ["Ga", "1c", "2/3", "1/3", 0.2497], ["Ga", "1c", "2/3", "1/3", 0.7564]], "relaxed_in": "r²SCAN", "before_relaxation": {"source": "a calculated one from the Open Quantum Materials Database", "space_group": "P3m1", "cell": {"a": 4.388, "c": 9.155}, "sites": [["Y", "1a", 0, 0, 0], ["Y", "1b", "1/3", "2/3", 0.4966], ["Pd", "1a", 0, 0, 0.6658], ["Pt", "1a", 0, 0, 0.335], ["Pt", "1b", "1/3", "2/3", 0.1662], ["Pt", "1b", "1/3", "2/3", 0.8277], ["Ga", "1c", "2/3", "1/3", 0.2501], ["Ga", "1c", "2/3", "1/3", 0.756]]}}, "notes_on_the_results": {"notes": ["No lower state came from starting with parallel or opposed spins."]}, "run_times": {"relaxation_and_ground_state": ["The learned potential PET-MAD, first guess at the structure, which DFT may not use (8 atoms): 16 s on 4 vCPUs (AMD EPYC).", "Our DFT code, r²SCAN single point, 10 runs: from 9 s (8 atoms, 81 k-points, spin-polarised) to 35 s (16 atoms, 128 k-points, spin-polarised, light settings) on 4 vCPUs (AMD EPYC), summing to 3.0 min.", "Our DFT code, r²SCAN single point, 2 runs (16 atoms, 128 k-points, spin-polarised, light settings): 21 to 28 s each on 16 vCPUs (AMD EPYC).", "Our DFT code, r²SCAN relaxation, 2 runs (8 atoms): 11 s (300 k-points, 5 steps) and 17 s (882 k-points, 4 steps) on 16 vCPUs (AMD EPYC).", "Our DFT code, r²SCAN single point with band energies (8 atoms, 405 k-points, bands at 208 k-points): 14 s on 16 vCPUs (AMD EPYC).", "Our DFT code, r²SCAN single point with density of states (8 atoms, 196 k-points, 1,568-point k-mesh for the density of states): 21 s on 4 vCPUs (AMD EPYC).", "Our DFT code, r²SCAN+SOC single point with density of states (8 atoms, 196 k-points, 1,568-point k-mesh for the density of states): 29 s on 16 vCPUs (AMD EPYC).", "Together these used 46 vCPU-minutes."]}}